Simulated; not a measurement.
{"formula": "MnCr3Te8", "space_group": "R-3m", "property": "electric field gradients and quadrupole couplings", "method": {"name": "r²SCAN+rVV10", "program": "our DFT code", "known_error": "In our tests on 74 crystals, none a known magnet or with a U, 83 quadrupole couplings lay typically 10% from the measured ones, but small ones can be far off, and in four salts with nearly degenerate d orbitals Fe's Mössbauer splittings were mostly 1.6 to 3 times too large."}, "notes": ["The gradients are for atoms at rest. Vzz is the tensor's principal value of largest size. A coupling is the size of eQVzz/h, for the isotope's tabulated quadrupole moment Q (Stone, IAEA, INDC(NDS)-0833, 2021). A site's number counts its element's sites in the structure's order.", "Spin–orbit coupling is left out, which can move the gradients at and beside Te. In our tests it moved some heavy elements' by next to nothing, and Bi's in Bi₂Se₃ by over half.", "The gradients are those of the magnetic state, whose order, uneven filling of the orbitals or slight distortion can give a site a gradient or an asymmetry that the structure's symmetry forbids. Where it makes a site's atoms differ, the largest is given. An NQR line leaves out the hyperfine field of that order, which would split it.", "The remaining notes are on the crystal's structure and ground state.", "r²SCAN+rVV10 can give a metal moments that are too large, or that the real one lacks, and can choose the wrong order."], "caution": "Some of these results are doubtful; see the notes after them.", "structure": {"cell": {"a": 7.603, "c": 19.224}, "sites": [["Mn", "3a", 0, 0, 0], ["Cr", "9e", 0.5, 0, 0], ["Te", "6c", 0, 0, 0.2514], ["Te", "18h", 0.1663, 0.8337, 0.0814]], "relaxed_in": "r²SCAN+rVV10", "starting_structure": "a calculated one from the Alexandria database"}, "values": {"sites": {"Mn": {"Vzz_1e21_V_per_m2": -0.64, "asymmetry": 0.01, "Vzz_axis": "along c", "isotope": "55Mn", "quadrupole_coupling_size_MHz": 5.11, "highest_NQR_line_MHz": 1.53}, "Cr": {"Vzz_1e21_V_per_m2": -0.57, "asymmetry": 0.07, "isotope": "53Cr", "quadrupole_coupling_size_MHz": 2.08, "highest_NQR_line_MHz": 1.04}, "Te1": {"Vzz_1e21_V_per_m2": -10.3, "asymmetry": 0.01}, "Te2": {"Vzz_1e21_V_per_m2": 14.9, "asymmetry": 0.77}}}, "ground_state": {"method": "r²SCAN+rVV10", "program": "our DFT code", "energy_above_hull_meV_per_atom": 20, "magnetic_order": "ferromagnetic"}, "repeats": [{"of": "a calculation of field gradients", "report": ["Electric field gradients at Mn, by VASP in r²SCAN+rVV10, for the crystal at rest. Vzz is the tensor's principal value of largest size, in 10²¹ V/m², and η its asymmetry. C_Q is the size of eQVzz/h, for ⁵⁵Mn, which has spin 5/2 and Q = +330 mb. Every atom is held where it was in our DFT code's calculation of the field gradients.", "Mn: Vzz = −0.68 along c and η = 0.01, so ⁵⁵Mn has C_Q = 5.40 MHz and its highest NQR line at 1.62 MHz.", "Vzz at other sites: Cr −0.58, Te1 −9.80, Te2 +14.4.", "Spin–orbit coupling is left out, which can move the gradients at and beside Te.", "In our tests in r²SCAN, gradients of under 10²¹ V/m² differed between the two codes by 0.09 × 10²¹ or more at one site in ten.", "The number of sites follows from the structure, which the repeat holds, so it isn't checked."]}], "notes_on_the_results": {"notes": ["By Löwdin's projections, Mn's d orbitals hold 5.55 electrons, and dxy + dx²−y² − (dxz + dyz)/2 − dz² is +0.01, with z along the axis of Vzz. These counts move charge from anions to cations, so they compare only between sites with like neighbours, and to about 0.03 electron. A positive imbalance makes Vzz more positive, but uneven p orbitals, which aren't counted, often outweigh it.", "At Cr, Te1 and Te2, a coarser mesh of k-points may change the gradient by up to a quarter, or by 0.04 × 10²¹ V/m² where it is small.", "The remaining notes are on the crystal's structure and ground state.", "The crystal's relaxation began in space group C2/m with 12 atoms in the primitive cell, and ended within 0.03 Å of the higher symmetry of space group R-3m."]}, "run_times": {"this_property": ["Our DFT code, r²SCAN+rVV10 single point with electric field gradients, 2 runs (12 atoms, spin-polarised): 84 s (300 k-points) and 2.4 min (576 k-points) on 16 vCPUs (AMD EPYC).", "Our DFT code, r²SCAN+rVV10 single point (12 atoms, 320 k-points, spin-polarised): 1.7 min on 16 vCPUs (AMD EPYC).", "Together these used 88 vCPU-minutes."]}}